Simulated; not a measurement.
{"material": "amorphous Al₀.₈Ta₀.₂O₁.₇ on Si", "family": "amorphous insulators on silicon, germanium and other cubic channels", "design": {"channel": "Si", "host": "Al", "guest": "Ta", "share": 0.2, "nitrogen": 0}, "what": "one periodic stack of amorphous Al₀.₈Ta₀.₂O₁.₇ and Si(001), with two interfaces", "formula": "Al40Ta10O101Si88", "method": "A stack is periodic, with two abrupt interfaces on Si(001), and has no native oxide, interlayer, hydrogen or fixed charge. The insulator has just enough extra anions to take the electrons of the faces' cut bonds. The insulator was melted and quenched between the faces by the learned potential PET-MAD, with every mass set to 25 u, under restraints that keep the channel whole, its back bonds free of anions, the anions apart and the film unpolarised. Then r²SCAN relaxed it for up to about eight steps at one k-point, with the channel's inner planes held, and lined up the two sides by the potentials at their atoms. The insulator's edges are medians over 6 cells of the glass alone, which PET-MAD quenched and r²SCAN relaxed. They are from PBE0 with 1/ε∞ of exact exchange, in one snapshot of PET-MAD's zero-point and 300 K vibrations. The channel's edges are HSE06's at r²SCAN's lattice, with the valence edge raised as spin–orbit coupling raises r²SCAN's. The code is our DFT code, but for the channel's lattice and spin–orbit shift and the glass's ε∞, which are VASP's.", "check_against_measurements": {"summary": "This method failed its check, against internal photoemission from one group on 12 channels and photoemission from seven groups on silicon. Between channels, a change in the insulator's conduction edge over the channel's valence edge was 0.68 eV off (root mean square), where 0.5 was allowed and predicting no change gives 0.70. A change of insulator was 0.69 eV off for electrons, against 0.64, and 0.87 for holes, against 0.92. Without silica, both were about twice as far off as predicting no change. Against internal photoemission, the conduction edges of insulators other than silica lay 0.5 eV too low on silicon, on average, and 0.5 eV too high on germanium. Barriers for holes were 0.7 eV too high on average, and Al₂O₃'s and HfO₂'s on silicon 0.9 to 2.3 eV too high. Nine of the alloy channels weren't compared, SiGe among them. The channel's gap, which the barrier for electrons subtracts, is unchecked, as are the density, the permittivity and the bonds.", "properties": {}}, "caveats": ["The potential feels no long-range field, and it sets where the ions near the interface end up, and so the interface's dipole. Melting eight pairs again in r²SCAN moved their mean barriers by up to 0.7 eV, and the standard errors leave that out.", "A stack has a gap if r²SCAN gives it over 0.3 eV at its one k-point. The others are averaged in, and the mean is unsound if they are the majority.", "By our own rule, a cell is partly crystallised if its cations' strongest Bragg peak is over half a perfect crystal's. Glassy ones have 0.15 to 0.4 of it, and some lie between.", "The hybrid's gaps of these glasses can miss those of real films by about 2 eV either way. Silica's is 9.9 eV against a measured 8.9 (Afanas'ev and Stesmans, 2000)."], "why_null": "On silicon, melts by this potential put the conduction edges of Al₂O₃, AlN and ZrO₂ 0.9 to 1.7 eV below those from internal photoemission, so such melts' barriers are left null where the cations are mostly Al or mostly Zr.", "against_photoemission": "This very pair wasn't compared. In the check's Al₂O₃ on Si, the insulator's conduction edge over the channel's valence edge is 1.37 eV below the median of 4 series of measurements (whose values span 0.6 eV), and the barrier for holes is 1.87 eV above the median of 6 series of measurements (whose values span 1.0 eV). This design may miss by another amount.", "this_stack": {"electron_barrier_ev": null, "hole_barrier_ev": null, "r2scan_gap_at_one_k_point_ev": 0.141}, "mean_of_all_stacks": {"electron_barrier_ev": null, "hole_barrier_ev": null, "percent_with_a_gap": 60.0}, "partly_crystallised": false, "strongest_bragg_peak_of_the_cations": 0.217, "mean_atom_of_the_channel_faces": {"bonds_to_insulator_anions": 2.0, "bonds_to_insulator_cations": 0.0, "bonds_along_the_face": 0.0, "share_with_under_four_bonds": 0.0}, "largest_force_left_ev_angstrom": 0.081, "quench_ps": 14.1, "structure_from_learned_potential": {"lattice_angstrom": [[10.88, 0.0, 0.0], [0.0, 10.88, 0.0], [0.0, 0.0, 32.799]], "sites_fractional": [["Si", 0.9828, 0.9839, 0.4171], ["Si", 0.2576, 0.2893, 0.4182], ["Si", 0.0169, 0.5376, 0.4144], ["Si", 0.2281, 0.7361, 0.4206], ["Si", 0.5174, 0.022, 0.4201], ["Si", 0.7303, 0.2224, 0.4188], ["Si", 0.4712, 0.4844, 0.4155], ["Si", 0.7755, 0.7819, 0.4162], ["Si", 0.1218, 0.3881, 0.3735], ["Si", 0.3703, 0.1328, 0.3791], ["Si", 0.1261, 0.8771, 0.3758], ["Si", 0.3698, 0.6309, 0.3753], ["Si", 0.6238, 0.3739, 0.3774], ["Si", 0.8739, 0.1246, 0.3748], ["Si", 0.6244, 0.8829, 0.3759], ["Si", 0.8756, 0.6385, 0.3724], ["Si", 1.0, 0.2525, 0.3335], ["Si", 0.2526, 0.0037, 0.3346], ["Si", 0.0046, 0.7555, 0.3312], ["Si", 0.2508, 0.505, 0.3315], ["Si", 0.4988, 0.2504, 0.334], ["Si", 0.7503, 0.0012, 0.3321], ["Si", 0.5012, 0.7529, 0.3341], ["Si", 0.7496, 0.5007, 0.3342], ["Si", 0.125, 0.125, 0.2902], ["Si", 0.375, 0.375, 0.2902], ["Si", 0.125, 0.625, 0.2902], ["Si", 0.375, 0.875, 0.2902], ["Si", 0.625, 0.125, 0.2902], ["Si", 0.875, 0.375, 0.2902], ["Si", 0.625, 0.625, 0.2902], ["Si", 0.875, 0.875, 0.2902], ["Si", 0.0, 0.0, 0.2488], ["Si", 0.25, 0.25, 0.2488], ["Si", 0.0, 0.5, 0.2488], ["Si", 0.25, 0.75, 0.2488], ["Si", 0.5, 0.0, 0.2488], ["Si", 0.75, 0.25, 0.2488], ["Si", 0.5, 0.5, 0.2488], ["Si", 0.75, 0.75, 0.2488], ["Si", 0.125, 0.375, 0.2073], ["Si", 0.375, 0.125, 0.2073], ["Si", 0.125, 0.875, 0.2073], ["Si", 0.375, 0.625, 0.2073], ["Si", 0.625, 0.375, 0.2073], ["Si", 0.875, 0.125, 0.2073], ["Si", 0.625, 0.875, 0.2073], ["Si", 0.875, 0.625, 0.2073], ["Si", 0.0, 0.25, 0.1659], ["Si", 0.25, 0.0, 0.1659], ["Si", 0.0, 0.75, 0.1659], ["Si", 0.25, 0.5, 0.1659], ["Si", 0.5, 0.25, 0.1659], ["Si", 0.75, 0.0, 0.1659], ["Si", 0.5, 0.75, 0.1659], ["Si", 0.75, 0.5, 0.1659], ["Si", 0.125, 0.125, 0.1244], ["Si", 0.375, 0.375, 0.1244], ["Si", 0.125, 0.625, 0.1244], ["Si", 0.375, 0.875, 0.1244], ["Si", 0.625, 0.125, 0.1244], ["Si", 0.875, 0.375, 0.1244], ["Si", 0.625, 0.625, 0.1244], ["Si", 0.875, 0.875, 0.1244], ["Si", 0.0012, 0.9991, 0.0817], ["Si", 0.2553, 0.2498, 0.0815], ["Si", 0.0036, 0.4968, 0.0833], ["Si", 0.2539, 0.7512, 0.0829], ["Si", 0.4981, 0.9987, 0.0827], ["Si", 0.7504, 0.2504, 0.0829], ["Si", 0.4976, 0.4976, 0.0826], ["Si", 0.7556, 0.7475, 0.0841], ["Si", 0.1337, 0.3817, 0.0407], ["Si", 0.3805, 0.124, 0.0386], ["Si", 0.1355, 0.878, 0.0404], ["Si", 0.3801, 0.6298, 0.0411], ["Si", 0.6189, 0.3682, 0.0415], ["Si", 0.88, 0.1316, 0.0409], ["Si", 0.6279, 0.8707, 0.0448], ["Si", 0.8784, 0.6202, 0.0426], ["Si", 0.0295, 0.2381, 0.0006], ["Si", 0.2369, 0.0234, 0.9962], ["Si", 0.0261, 0.7293, 0.0048], ["Si", 0.2397, 0.5268, 0.9991], ["Si", 0.5262, 0.2222, 0.9949], ["Si", 0.7321, 0.0157, 0.0059], ["Si", 0.5376, 0.7228, 0.0017], ["Si", 0.7371, 0.5035, 0.004], ["O", 0.9915, 0.3651, 0.7756], ["O", 0.6058, 0.7478, 0.612], ["Al", 0.2685, 0.618, 0.6647], ["Al", 0.6004, 0.7825, 0.5558], ["Al", 0.2823, 0.1714, 0.6386], ["O", 0.4751, 0.8661, 0.5389], ["O", 0.574, 0.5392, 0.6712], ["Al", 0.9172, 0.4349, 0.7298], ["O", 0.6948, 0.0691, 0.7252], ["Al", 0.7061, 0.2689, 0.6105], ["Ta", 0.8771, 0.8979, 0.9202], ["O", 0.1583, 0.4256, 0.8318], ["O", 0.8362, 0.1842, 0.5856], ["O", 0.5178, 0.554, 0.4561], ["Al", 0.9515, 0.7774, 0.8303], ["O", 0.0888, 0.6864, 0.8194], ["O", 0.7264, 0.818, 0.6948], ["O", 0.2332, 0.8878, 0.8706], ["O", 0.1089, 0.9964, 0.6828], ["Al", 0.5733, 0.7395, 0.913], ["O", 0.2004, 0.479, 0.5562], ["Al", 0.4628, 0.2545, 0.897], ["Al", 0.1395, 0.1325, 0.4855], ["Ta", 0.7357, 0.5722, 0.7918], ["O", 0.2784, 0.992, 0.9505], ["O", 0.6616, 0.9476, 0.7979], ["Al", 0.7136, 0.4609, 0.6896], ["O", 0.7458, 0.4966, 0.8948], ["Ta", 0.3413, 0.909, 0.503], ["O", 0.2828, 0.0699, 0.4988], ["O", 0.7804, 0.3799, 0.6442], ["O", 0.9235, 0.9181, 0.8097], ["O", 0.3414, 0.3683, 0.8849], ["O", 0.643, 0.5172, 0.7426], ["O", 0.1041, 0.184, 0.8186], ["O", 0.9836, 0.9485, 0.5871], ["O", 0.1757, 0.7397, 0.6725], ["O", 0.6533, 0.3423, 0.569], ["O", 0.7565, 0.4179, 0.8164], ["O", 0.8965, 0.2764, 0.8873], ["O", 0.2749, 0.792, 0.4648], ["Al", 0.8347, 0.6326, 0.8898], ["O", 0.8786, 0.8827, 0.4311], ["Al", 0.644, 0.6096, 0.4804], ["O", 0.4092, 0.102, 0.8773], ["O", 0.9937, 0.1434, 0.7374], ["O", 0.7171, 0.4766, 0.5015], ["Al", 0.3363, 0.5259, 0.9077], ["O", 0.8288, 0.1664, 0.7998], ["O", 0.3947, 0.0745, 0.6604], ["Al", 0.724, 0.8287, 0.6418], ["O", 0.8004, 0.2682, 0.4596], ["O", 0.3564, 0.2437, 0.8066], ["Ta", 0.5358, 0.1067, 0.6898], ["O", 0.8018, 0.4224, 0.9696], ["O", 0.2011, 0.2452, 0.6821], ["Ta", 0.1204, 0.8514, 0.7101], ["Ta", 0.2304, 0.2698, 0.8434], ["Al", 0.0661, 0.6616, 0.9252], ["O", 0.0035, 0.2844, 0.954], ["O", 0.9858, 0.0297, 0.9227], ["O", 0.9493, 0.3794, 0.5249], ["O", 0.9143, 0.5657, 0.7693], ["O", 0.3061, 0.4842, 0.9582], ["Al", 0.4059, 0.8531, 0.7545], ["O", 0.2095, 0.8958, 0.544], ["O", 0.4887, 0.5028, 0.5838], ["O", 0.0451, 0.0366, 0.4578], ["Al", 0.8699, 0.4029, 0.9211], ["O", 0.1245, 0.6311, 0.4319], ["O", 0.1774, 0.2625, 0.4587], ["Al", 0.4662, 0.2995, 0.7715], ["O", 0.7856, 0.3358, 0.7237], ["O", 0.339, 0.5146, 0.6981], ["Al", 0.939, 0.3354, 0.6442], ["Al", 0.7967, 0.0075, 0.8238], ["O", 0.8585, 0.7422, 0.6267], ["Al", 0.0641, 0.1486, 0.6913], ["Al", 0.6699, 0.9009, 0.7426], ["Al", 0.7387, 0.2032, 0.7519], ["O", 0.2466, 0.8572, 0.7477], ["O", 0.8313, 0.6627, 0.8359], ["O", 0.6376, 0.6123, 0.9919], ["Al", 0.6974, 0.2657, 0.8328], ["O", 0.3664, 0.6363, 0.6244], ["O", 0.422, 0.9297, 0.8018], ["Al", 0.9864, 0.204, 0.7844], ["O", 0.1749, 0.1665, 0.8924], ["Al", 0.1854, 0.409, 0.6926], ["Al", 0.1316, 0.0173, 0.5671], ["Al", 0.6161, 0.4751, 0.5458], ["Al", 0.9607, 0.2509, 0.5577], ["O", 0.4633, 0.9546, 0.4601], ["Al", 0.5258, 0.6107, 0.6248], ["O", 0.9522, 0.1703, 0.6522], ["O", 0.9851, 0.636, 0.56], ["O", 0.7853, 0.9424, 0.9668], ["O", 0.5132, 0.9322, 0.7228], ["O", 0.7258, 0.7229, 0.4583], ["Ta", 0.9113, 0.7842, 0.5761], ["O", 0.5845, 0.5847, 0.8258], ["O", 0.3394, 0.3055, 0.6129], ["O", 0.959, 0.545, 0.9145], ["O", 0.1829, 0.0975, 0.6079], ["O", 0.3331, 0.6472, 0.8309], ["O", 0.8396, 0.5621, 0.6984], ["O", 0.7978, 0.9543, 0.8755], ["O", 0.6208, 0.1907, 0.649], ["Ta", 0.0791, 0.5204, 0.7908], ["O", 0.5396, 0.858, 0.877], ["O", 0.939, 0.4943, 0.4532], ["O", 0.4531, 0.6917, 0.753], ["Al", 0.6017, 0.4924, 0.8726], ["O", 0.1293, 0.1276, 0.9952], ["O", 0.6319, 0.1162, 0.9903], ["Ta", 0.3145, 0.4639, 0.5972], ["O", 0.7359, 0.7405, 0.7635], ["O", 0.6147, 0.252, 0.7846], ["O", 0.1258, 0.6246, 0.9828], ["O", 0.0628, 0.1421, 0.5359], ["O", 0.5792, 0.3323, 0.868], ["O", 0.6529, 0.1135, 0.8507], ["O", 0.4957, 0.5847, 0.9017], ["O", 0.5969, 0.6374, 0.5325], ["O", 0.7638, 0.8136, 0.5514], ["Al", 0.885, 0.0591, 0.6172], ["O", 0.3694, 0.3835, 0.4312], ["Ta", 0.5298, 0.9858, 0.8412], ["Al", 0.224, 0.7371, 0.8541], ["O", 0.9872, 0.7763, 0.9587], ["Al", 0.4842, 0.5464, 0.7227], ["O", 0.5004, 0.7788, 0.9582], ["O", 0.6244, 0.1228, 0.4331], ["O", 0.433, 0.4584, 0.7697], ["O", 0.0163, 0.3898, 0.6889], ["O", 0.2103, 0.6389, 0.8998], ["Al", 0.2656, 0.0197, 0.8982], ["Al", 0.8308, 0.7132, 0.7193], ["O", 0.9729, 0.7653, 0.8864], ["O", 0.1923, 0.489, 0.6423], ["O", 0.4855, 0.2574, 0.9492], ["O", 0.7389, 0.74, 0.915], ["Al", 0.849, 0.4013, 0.4823], ["O", 0.0072, 0.3663, 0.5966], ["O", 0.7569, 0.9756, 0.6284], ["Al", 0.441, 0.598, 0.7984], ["Al", 0.0124, 0.1849, 0.9101], ["Al", 0.0365, 0.4823, 0.5573], ["O", 0.1563, 0.505, 0.742], ["O", 0.9718, 0.7871, 0.7271], ["O", 0.4739, 0.2312, 0.7221]]}, "structure_after_r2scan": {"lattice_angstrom": [[10.88, 0.0, 0.0], [0.0, 10.88, 0.0], [0.0, 0.0, 32.799]], "sites_fractional": [["Si", 0.9827, 0.9794, 0.4147], ["Si", 0.2593, 0.2835, 0.4159], ["Si", 0.0173, 0.5335, 0.4121], ["Si", 0.2287, 0.7309, 0.4173], ["Si", 0.5178, 0.0196, 0.4172], ["Si", 0.7313, 0.2175, 0.416], ["Si", 0.4727, 0.4798, 0.414], ["Si", 0.7756, 0.7769, 0.4139], ["Si", 0.1216, 0.3837, 0.3728], ["Si", 0.3703, 0.1295, 0.3777], ["Si", 0.127, 0.8747, 0.3746], ["Si", 0.3719, 0.627, 0.3743], ["Si", 0.6257, 0.3718, 0.3767], ["Si", 0.8746, 0.1209, 0.3734], ["Si", 0.624, 0.8787, 0.3749], ["Si", 0.8756, 0.6347, 0.3711], ["Si", 0.9992, 0.2507, 0.3326], ["Si", 0.2521, 0.0021, 0.3335], ["Si", 0.0038, 0.754, 0.3305], ["Si", 0.2498, 0.5028, 0.3311], ["Si", 0.499, 0.2492, 0.3333], ["Si", 0.7494, 0.9987, 0.3313], ["Si", 0.5005, 0.751, 0.333], ["Si", 0.749, 0.4991, 0.3332], ["Si", 0.125, 0.125, 0.2902], ["Si", 0.375, 0.375, 0.2902], ["Si", 0.125, 0.625, 0.2902], ["Si", 0.375, 0.875, 0.2902], ["Si", 0.625, 0.125, 0.2902], ["Si", 0.875, 0.375, 0.2902], ["Si", 0.625, 0.625, 0.2902], ["Si", 0.875, 0.875, 0.2902], ["Si", 0.0, 0.0, 0.2488], ["Si", 0.25, 0.25, 0.2488], ["Si", 0.0, 0.5, 0.2488], ["Si", 0.25, 0.75, 0.2488], ["Si", 0.5, 0.0, 0.2488], ["Si", 0.75, 0.25, 0.2488], ["Si", 0.5, 0.5, 0.2488], ["Si", 0.75, 0.75, 0.2488], ["Si", 0.125, 0.375, 0.2073], ["Si", 0.375, 0.125, 0.2073], ["Si", 0.125, 0.875, 0.2073], ["Si", 0.375, 0.625, 0.2073], ["Si", 0.625, 0.375, 0.2073], ["Si", 0.875, 0.125, 0.2073], ["Si", 0.625, 0.875, 0.2073], ["Si", 0.875, 0.625, 0.2073], ["Si", 0.0, 0.25, 0.1659], ["Si", 0.25, 0.0, 0.1659], ["Si", 0.0, 0.75, 0.1659], ["Si", 0.25, 0.5, 0.1659], ["Si", 0.5, 0.25, 0.1659], ["Si", 0.75, 0.0, 0.1659], ["Si", 0.5, 0.75, 0.1659], ["Si", 0.75, 0.5, 0.1659], ["Si", 0.125, 0.125, 0.1244], ["Si", 0.375, 0.375, 0.1244], ["Si", 0.125, 0.625, 0.1244], ["Si", 0.375, 0.875, 0.1244], ["Si", 0.625, 0.125, 0.1244], ["Si", 0.875, 0.375, 0.1244], ["Si", 0.625, 0.625, 0.1244], ["Si", 0.875, 0.875, 0.1244], ["Si", 0.0004, 0.9994, 0.0814], ["Si", 0.2529, 0.2493, 0.0808], ["Si", 0.002, 0.4969, 0.0828], ["Si", 0.2524, 0.7522, 0.0823], ["Si", 0.4969, 0.9984, 0.0822], ["Si", 0.7505, 0.2495, 0.0823], ["Si", 0.4969, 0.4971, 0.0825], ["Si", 0.7543, 0.7482, 0.0837], ["Si", 0.1266, 0.3771, 0.0389], ["Si", 0.3755, 0.1217, 0.0373], ["Si", 0.1314, 0.8778, 0.0388], ["Si", 0.3769, 0.6274, 0.0405], ["Si", 0.616, 0.3658, 0.0412], ["Si", 0.877, 0.1278, 0.0391], ["Si", 0.6246, 0.8683, 0.0434], ["Si", 0.8741, 0.618, 0.0417], ["Si", 0.0216, 0.2347, 0.9971], ["Si", 0.23, 0.0237, 0.9943], ["Si", 0.023, 0.7247, 0.0043], ["Si", 0.2368, 0.5209, 0.9992], ["Si", 0.5242, 0.2187, 0.9951], ["Si", 0.7278, 0.0127, 0.0042], ["Si", 0.5334, 0.7194, 0.0005], ["Si", 0.7313, 0.5016, 0.0033], ["O", 0.9983, 0.351, 0.7742], ["O", 0.6177, 0.7305, 0.6104], ["Al", 0.2776, 0.6061, 0.6634], ["Al", 0.6117, 0.7701, 0.554], ["Al", 0.2939, 0.1585, 0.6383], ["O", 0.4856, 0.8504, 0.5359], ["O", 0.5822, 0.5216, 0.6694], ["Al", 0.9232, 0.4195, 0.7287], ["O", 0.7048, 0.0552, 0.7258], ["Al", 0.7151, 0.2531, 0.6097], ["Ta", 0.873, 0.8827, 0.92], ["O", 0.1652, 0.4081, 0.8294], ["O", 0.8435, 0.1678, 0.5842], ["O", 0.5199, 0.5462, 0.4552], ["Al", 0.9523, 0.7644, 0.83], ["O", 0.088, 0.6723, 0.8178], ["O", 0.7375, 0.8018, 0.6935], ["O", 0.2307, 0.8772, 0.8683], ["O", 0.1198, 0.9834, 0.682], ["Al", 0.5717, 0.7295, 0.913], ["O", 0.2076, 0.4616, 0.5551], ["Al", 0.4636, 0.245, 0.8975], ["Al", 0.1439, 0.1218, 0.4836], ["Ta", 0.7413, 0.555, 0.7922], ["O", 0.2734, 0.9845, 0.9489], ["O", 0.6653, 0.9348, 0.7966], ["Al", 0.7203, 0.4438, 0.6892], ["O", 0.7459, 0.4849, 0.8926], ["Ta", 0.349, 0.8966, 0.5006], ["O", 0.284, 0.0563, 0.499], ["O", 0.7889, 0.361, 0.6441], ["O", 0.9271, 0.9013, 0.806], ["O", 0.3433, 0.3588, 0.8835], ["O", 0.6502, 0.5026, 0.7415], ["O", 0.1194, 0.1683, 0.8137], ["O", 0.996, 0.9371, 0.5857], ["O", 0.1865, 0.7307, 0.6685], ["O", 0.67, 0.3348, 0.5688], ["O", 0.7691, 0.4034, 0.8156], ["O", 0.8713, 0.2598, 0.8827], ["O", 0.2792, 0.7855, 0.4618], ["Al", 0.8362, 0.6196, 0.8894], ["O", 0.8779, 0.8786, 0.4285], ["Al", 0.65, 0.5984, 0.4783], ["O", 0.4037, 0.0959, 0.8757], ["O", 0.9977, 0.1329, 0.7348], ["O", 0.7208, 0.4618, 0.4982], ["Al", 0.3347, 0.5142, 0.9081], ["O", 0.8404, 0.1491, 0.7997], ["O", 0.4034, 0.064, 0.6624], ["Al", 0.7377, 0.8106, 0.6405], ["O", 0.8065, 0.2576, 0.4565], ["O", 0.3652, 0.231, 0.805], ["Ta", 0.5482, 0.0927, 0.6903], ["O", 0.7921, 0.4194, 0.968], ["O", 0.2095, 0.233, 0.6809], ["Ta", 0.1299, 0.836, 0.708], ["Ta", 0.2394, 0.2528, 0.8423], ["Al", 0.066, 0.6473, 0.9253], ["O", 0.9844, 0.2774, 0.9489], ["O", 0.9785, 0.0176, 0.9182], ["O", 0.9555, 0.3652, 0.5227], ["O", 0.9184, 0.5515, 0.7674], ["O", 0.2999, 0.4752, 0.9576], ["Al", 0.4152, 0.8389, 0.7541], ["O", 0.2169, 0.8776, 0.5423], ["O", 0.4962, 0.4877, 0.5808], ["O", 0.0465, 0.0299, 0.4558], ["Al", 0.8648, 0.3898, 0.9216], ["O", 0.1243, 0.6282, 0.4293], ["O", 0.1838, 0.2515, 0.457], ["Al", 0.4817, 0.287, 0.7728], ["O", 0.7909, 0.32, 0.7237], ["O", 0.3472, 0.5024, 0.6971], ["Al", 0.9478, 0.3213, 0.6429], ["Al", 0.8018, 0.99, 0.8224], ["O", 0.8719, 0.7271, 0.624], ["Al", 0.0734, 0.1353, 0.6899], ["Al", 0.6793, 0.8841, 0.742], ["Al", 0.7444, 0.1902, 0.7539], ["O", 0.2572, 0.8379, 0.745], ["O", 0.8323, 0.6494, 0.835], ["O", 0.6326, 0.609, 0.9882], ["Al", 0.7206, 0.2525, 0.8393], ["O", 0.3777, 0.619, 0.6233], ["O", 0.4277, 0.9232, 0.7999], ["Al", 0.995, 0.1886, 0.7826], ["O", 0.1649, 0.1556, 0.8896], ["Al", 0.1923, 0.3975, 0.6916], ["Al", 0.1457, 0.0046, 0.5647], ["Al", 0.6261, 0.4618, 0.5434], ["Al", 0.9655, 0.2371, 0.5557], ["O", 0.4648, 0.9519, 0.4579], ["Al", 0.5367, 0.593, 0.6227], ["O", 0.9664, 0.1565, 0.6494], ["O", 0.9937, 0.6218, 0.5574], ["O", 0.7785, 0.9394, 0.9637], ["O", 0.5232, 0.9149, 0.7215], ["O", 0.7272, 0.7142, 0.4557], ["Ta", 0.9245, 0.772, 0.5737], ["O", 0.5866, 0.5649, 0.8248], ["O", 0.3505, 0.2937, 0.613], ["O", 0.9595, 0.5292, 0.913], ["O", 0.2023, 0.0831, 0.6054], ["O", 0.33, 0.6386, 0.8266], ["O", 0.8461, 0.5454, 0.6967], ["O", 0.7997, 0.9273, 0.872], ["O", 0.6294, 0.1718, 0.6475], ["Ta", 0.0853, 0.506, 0.7896], ["O", 0.5391, 0.8443, 0.8747], ["O", 0.9421, 0.4873, 0.4514], ["O", 0.4628, 0.6776, 0.7521], ["Al", 0.5988, 0.4795, 0.8735], ["O", 0.1245, 0.1298, 0.9865], ["O", 0.6305, 0.1142, 0.9869], ["Ta", 0.3221, 0.4502, 0.596], ["O", 0.7423, 0.726, 0.7624], ["O", 0.6274, 0.2394, 0.7882], ["O", 0.1234, 0.6201, 0.981], ["O", 0.0697, 0.1295, 0.5348], ["O", 0.5836, 0.3186, 0.8687], ["O", 0.6608, 0.0977, 0.8512], ["O", 0.4923, 0.5753, 0.9004], ["O", 0.6115, 0.6243, 0.5317], ["O", 0.7757, 0.8032, 0.5502], ["Al", 0.8969, 0.044, 0.6155], ["O", 0.3702, 0.3786, 0.4287], ["Ta", 0.5341, 0.976, 0.8405], ["Al", 0.2234, 0.7247, 0.8528], ["O", 0.9814, 0.7662, 0.957], ["Al", 0.4922, 0.5315, 0.7222], ["O", 0.4954, 0.7745, 0.9564], ["O", 0.6234, 0.1207, 0.4306], ["O", 0.4405, 0.4443, 0.7688], ["O", 0.0237, 0.3759, 0.6876], ["O", 0.2091, 0.6254, 0.8977], ["Al", 0.259, 0.009, 0.8971], ["Al", 0.839, 0.6948, 0.7191], ["O", 0.9734, 0.7487, 0.8852], ["O", 0.2002, 0.4773, 0.6412], ["O", 0.4822, 0.2555, 0.9491], ["O", 0.737, 0.7265, 0.9136], ["Al", 0.8556, 0.3894, 0.4797], ["O", 0.0112, 0.353, 0.5946], ["O", 0.7714, 0.958, 0.6275], ["Al", 0.444, 0.5843, 0.7975], ["Al", 0.9993, 0.1724, 0.9066], ["Al", 0.0431, 0.4677, 0.5551], ["O", 0.1599, 0.4948, 0.74], ["O", 0.982, 0.7676, 0.7234], ["O", 0.4949, 0.2215, 0.7225]]}, "definitions": "The barrier for holes is the channel's valence edge less the insulator's, and that for electrons is the insulator's conduction edge less the channel's. By our own rule, the glass's valence edge passes over one filled level for every 20 anions, which in oxides usually puts it 0.2 to 0.7 eV under the highest, and with nitrogen can put it further. Its conduction edge passes over up to as many empty levels that are spread over fewer than ten atoms.", "run_times": ["r²SCAN and HSE06 on the channel's crystal in our DFT code (8 atoms): 26 s on 16 vCPUs (Intel Xeon).", "melt, quench and vibrations of the glass with PET-MAD, 6 runs (119 atoms): 1,177 to 2,408 s each on 4 vCPUs (AMD EPYC, Intel Xeon).", "r²SCAN relaxation of the glass in our DFT code, 6 runs (119 atoms): 113 to 443 s each on 16 vCPUs (AMD EPYC, Intel Xeon).", "levels of the glass in our DFT code, once with HSE06 and twice with dielectric-dependent PBE0, 6 runs (119 atoms): 193 to 352 s each on 16 vCPUs (AMD EPYC, Intel Xeon).", "melt and quench of the insulator on the channel with PET-MAD, 10 runs (239 atoms): 694 to 1,886 s each on 16 vCPUs (AMD EPYC, Intel Xeon).", "r²SCAN relaxation of the stack in our DFT code, 10 runs (239 atoms): 108 to 415 s each on 16 vCPUs (AMD EPYC, Intel Xeon)."]}